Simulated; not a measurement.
{"fragment": "SiH3Cl", "formula": "SiH3Cl", "face": "ZrSi₂(021)", "about": "Part of a network of reactions for the thermal atomic layer deposition of ZrSi2 on itself. The slab was cut from the crystal at rev-vdW-DF2's lattice (a = 3.698, b = 14.789, c = 3.674 Å), and is 8.9 Å thick, with its lowest 56% of atoms held and Si outermost. In rev-vdW-DF2 it had the lowest surface energy, by only 2.8%, of 36 endings of 9 low-index faces that aren't polar, each in its smallest cell, at chemical potentials midway between those of the film's equilibria with its two neighbouring solids. In rev-vdW-DF2's tests of this slab with Cl, CO and an adatom, a finer k-mesh than the energies' moved an energy of adsorption by up to 0.02 eV (1.3%), a wider cell (where the site was the same) by 0.03 eV (2.3%), and more held layers by 0.10 eV (7.1%), where the percentages are of those energies' mean size. By rev-vdW-DF2's static energies this ending would take up more Si even at the film's Si-poor limit, so a lone fragment here binds to a face that would probably be partly covered.", "method": "Plane-wave PAW DFT. rev-vdW-DF2 made the structures and vibrations, from starts that learned potentials proposed, and r²SCAN+rVV10, optB88-vdW and RPBE are single points on those structures. optB88-vdW is close kin to rev-vdW-DF2, so their agreement shows little, and RPBE has no dispersion, so it binds large fragments too weakly. A star marks what is adsorbed. Each fragment is alone in its cell on a clean face, where a film that grows is crowded and rough. Energies are electronic, with no zero-point energy unless they say so. The slab is Zr18Si36, with its lowest 30 atoms held, in a cell of 0.92 nm² by 27.5 Å, with a dipole correction. Its k-mesh is 2×2 shifted for structures and 3×3 for energies, which are extrapolated from a Gaussian smearing of 0.2 eV. Each energy had a search for lower electronic states. rev-vdW-DF2's also tested for a magnet, and the other methods have spin only where it found one. Free molecules and solids were relaxed in rev-vdW-DF2 too, in cells and meshes of their own, and each method has one cutoff for them and the slab. Atoms count as bonded within 1.22 times the sum of their covalent radii plus 0.1 Å, and hollows of different stacking aren't told apart. Wavenumbers are with the slab held still, so by the reduced mass the stretch of a bond to one of its atoms is too low, by up to about half where that atom is much the lighter.", "search": "The learned potential PET-MAD relaxed 40 starts, which were made by bringing the free molecule down onto the face, so a form that lies behind a barrier isn't among them. It then tried 16 changes to the lowest. Another learned potential relaxed 96 more starts. DFT relaxed 5 of the proposed structures.", "known_errors": ["Against 9 binding energies of H, O and small molecules on Ru, Rh and Ir, derived from measurements, the mean absolute error was 0.33 eV (29% of the mean size) in rev-vdW-DF2, 0.49 (43%) in r²SCAN+rVV10, 0.33 (29%) in optB88-vdW and 0.29 (25%) in RPBE. In rev-vdW-DF2, all of them were too strong. RPBE's error is mostly that of NH₃ and two alkanes, which it binds too weakly or not at all. In rev-vdW-DF2, 7 differences between them of over 0.2 eV (0.61 on average) were 25% off, and 100% had the right sign. So rev-vdW-DF2 missed our pass mark (0.2 eV and 25%, with differences under 50% off and 85% right in sign). Trends between faces are barely tested. No measured case had a halogen, a precursor or a large ligand, or was on Mo or a compound.", "A random 75 early fragments were searched again, about three times as hard and from another seed. In rev-vdW-DF2 that found a state over 0.1 eV lower (3% of a mean formation energy) in 6 of them, by at most 0.8 eV. The larger ones among them had had about 50 to 65 starts on PET-MAD, where later ones have 112."], "adsorption_energy_eV": {"reaction": "SiH3Cl(g) → SiH3Cl*", "rev-vdW-DF2": -0.5, "r²SCAN+rVV10": -0.5, "optB88-vdW": -0.52, "RPBE": 0.05, "range": "0.57 eV, 145% of their mean size (0.02 eV without RPBE)", "signs": "differ, but only by RPBE's"}, "formation_energy_eV": {"reaction": "SiH4(g) + HCl(g) → SiH3Cl* + H2(g)", "rev-vdW-DF2": -1.26, "r²SCAN+rVV10": -1.29, "optB88-vdW": -1.3, "RPBE": -0.63, "range": "0.67 eV, 60% of their mean size (0.04 eV without RPBE)", "signs": "agree"}, "desorption": {"about": "Whole, by detailed balance with an ideal gas, assuming that every collision sticks with no barrier, on 15 sites a nm². It may react sooner. The adsorbate's atoms vibrate harmonically on a rigid slab, with imaginary modes and those under 50 cm⁻¹ raised to that, which understates the entropy of what is loosely bound.", "°C": [200, 300, 400], "rev-vdW-DF2_zero_point_change_on_adsorbing_eV": 0.02, "free_energy_of_adsorption_at_10_Pa_eV": {"rev-vdW-DF2": [0.66, 0.89, 1.11], "r²SCAN+rVV10": [0.66, 0.89, 1.11], "optB88-vdW": [0.64, 0.87, 1.1]}, "log10_rate_constant_per_s": {"rev-vdW-DF2": [11.0, 11.7, 12.2], "r²SCAN+rVV10": [11.0, 11.8, 12.3], "optB88-vdW": [10.8, 11.6, 12.1], "range": [0.2, 0.2, 0.2]}, "unbound_at_this_structure_or_too_weakly_bound_for_a_rate_in": ["RPBE"]}, "in_rev-vdW-DF2": {"bonded": "Si to 1 Zr; H to 1 Zr", "bonds_to_the_slab_Å": {"Si1–Zr(s)": [3.28], "H2–Zr(s)": [2.08]}, "own_bonds_Å": {"Si1–H2": 1.53, "Si1–H3": 1.48, "Si1–H4": 1.48, "Si1–Cl5": 2.09}, "bader_charge_e": -0.13, "bader_charges_e": {"Si1": 2.61, "H2": -0.7, "H3": -0.65, "H4": -0.64, "Cl5": -0.75}, "work_function_eV": {"clean": 4.95, "with_it": 5.17}, "d_band_centre_of_the_bonded_atoms_when_clean_eV": 1.31, "largest_move_of_a_slab_atom_Å": 0.08, "wavenumbers_cm-1": "17 37 68 104 170 228 474 676 716 744 837 1006 1962 2184 2212", "poses_and_their_eV_above_it_on_the_structures_mesh": [["Si to 1 Zr; H to 1 Zr", 0.0], ["H to 1 Zr", 0.09], ["Cl to 1 Zr", 0.17]], "structure_Å": "Si1 0.00 0.00 2.11; H2 -0.66 0.90 1.07; H3 -0.23 -1.46 1.95; H4 1.39 0.43 2.38; Cl5 -1.17 0.62 3.72; Zr(s) -0.72 0.73 -1.00"}, "run_times": ["a search for a fragment's poses with the learned potential PET-MAD (59 atoms): 170 s on 16 vCPUs (Intel Xeon).", "relaxations with a learned potential, and not DFT (59 atoms): 11 s on one shared H100.", "rev-vdW-DF2 relaxation of a slab, 6 runs (54 to 59 atoms): 18 to 108 s each on 16 vCPUs (AMD EPYC, Intel Xeon).", "rev-vdW-DF2 single point on a slab, with a search for lower electronic states, 3 runs (54 to 59 atoms): 10 to 330 s each on 16 vCPUs (AMD EPYC, Intel Xeon).", "r²SCAN+rVV10 single point on a slab, with a search for lower electronic states, 2 runs (54 to 59 atoms): 227 to 228 s each on 16 vCPUs (Intel Xeon).", "optB88-vdW single point on a slab, with a search for lower electronic states, 2 runs (54 to 59 atoms): 47 to 75 s each on 16 vCPUs (Intel Xeon).", "RPBE single point on a slab, with a search for lower electronic states, 2 runs (54 to 59 atoms): 14 to 42 s each on 16 vCPUs (AMD EPYC, Intel Xeon).", "rev-vdW-DF2 force constants of an adsorbate by finite differences in the DFT code (59 atoms): 673 s on 16 vCPUs (Intel Xeon)."]}